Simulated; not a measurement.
{"formula": "C16H14CdN2O6", "space_group": "C2/c", "property": "effective masses", "method": {"name": "r²SCAN+rVV10 without spin–orbit coupling or phonons, as the bare bands' conductivity masses, averaged over each edge's carriers at 300 K", "program": "The DFT code and BoltzTraP2 26.3.1"}, "notes": ["A carrier's mass is the harmonic mean over directions.", "The distance to the next band is the least at one k-point, among the states within 0.1 eV of the edge.", "Coordinates of k are in the reciprocal axes of the conventional cell.", "The remaining notes are on the crystal's structure and ground state.", "The gap in r²SCAN+rVV10 is typically 20 to 30% too narrow, by our tests."], "caution": "Some of these results are doubtful; see the notes after them.", "structure": {"cell": {"a": 11.183, "b": 13.078, "c": 11.037, "beta": 114.1}, "sites": [["N", "8f", 0.0561, 0.2102, 0.3862], ["H", "8f", 0.0601, 0.4403, 0.8718], ["H", "8f", 0.1265, 0.1358, 0.5656], ["H", "8f", 0.1519, 0.4628, 0.5841], ["H", "8f", 0.1423, 0.0387, 0.085], ["H", "8f", 0.1614, 0.2096, 0.0643], ["H", "8f", 0.1919, 0.2942, 0.7007], ["H", "8f", 0.2002, 0.0246, 0.7231], ["Cd", "4e", 0, 0.0645, 0.25], ["C", "8f", 0.0327, 0.4884, 0.3171], ["C", "8f", 0.031, 0.3003, 0.3214], ["C", "8f", 0.064, 0.3948, 0.3896], ["C", "8f", 0.1105, 0.2099, 0.5178], ["C", "8f", 0.1243, 0.3919, 0.5288], ["C", "8f", 0.1462, 0.2993, 0.5936], ["C", "8f", 0.187, 0.1238, 0.9036], ["C", "8f", 0.2106, 0.2111, 0.9977], ["O", "8f", 0.1165, 0.0508, 0.9168], ["O", "8f", 0.1665, 0.0427, 0.1811], ["O", "8f", 0.2363, 0.1259, 0.8203]], "relaxed_in": "r²SCAN+rVV10", "starting_structure": "a measured one from the Crystallography Open Database"}, "values": {"electron_mass_mₑ": 8.7, "electron_masses_by_direction_mₑ": {"at 17° from c": 5.7, "at 17° from the normal to the bc plane": 9.8, "along b": 15}, "electron_density_of_states_mass_mₑ": 8.4, "effective_density_of_conduction_states_at_300_K_per_cm3": 6.1e+20, "conduction_bottom_at": "near k = (0.39, 0, −0.65)", "distance_to_the_next_conduction_band_eV": 0.0, "hole_mass_mₑ": 2.3, "hole_masses_by_direction_mₑ": {"at 5° from the normal to the ab plane": 1.4, "along b": 2.5, "at 5° from a": 4.5}, "hole_density_of_states_mass_mₑ": 2.3, "effective_density_of_valence_states_at_300_K_per_cm3": 8.6e+19, "valence_top_at": "Γ", "distance_to_the_next_valence_band_eV": 0.28}, "ground_state": {"method": "r²SCAN+rVV10", "program": "dft", "energy_above_hull_meV_per_atom": 163, "magnetic_order": "none"}, "notes_on_the_results": {"notes": ["The remaining notes are on the crystal's structure and ground state.", "Its volume ends 6% smaller than in the measured structure from which it began. The calculation leaves out thermal and zero-point expansion."], "on_the_method": {"known_error": "We have no test on bands as narrow as its electrons', whose masses depend strongly on the functional, and whose real carriers often hop as small polarons, while in our tests the holes' masses of nine semiconductors were 13% off HSE06's."}}, "run_times": {"this_property": ["r²SCAN+rVV10 single point with band energies, 6 runs (78 atoms, 16 k-points): from 8 s (bands at 1 k-point) to 96 s (bands at 320 k-points) on 16 vCPUs (AMD EPYC), summing to 4.9 min.", "BoltzTraP2, band interpolation and Boltzmann transport (78 atoms, 10 bands, 302 irreducible k-points): 5 s on 4 vCPUs (AMD EPYC).", "Together these used 78 vCPU-minutes."]}}